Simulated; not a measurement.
{"material": "amorphous SiO₂/largely crystalline HfO₂ with an oxide layer of 50% Pa and 50% Ti, at 3.6×10¹⁴ cations/cm²", "family": "thinner and thicker dipole layers between amorphous silica and largely crystalline hafnia", "design": {"dopant": "Pa", "codopant": "Ti", "share": 50, "cations": 4}, "added_cations_1e14_per_cm2": {"Pa": 1.81, "Ti": 1.81}, "method": "Learned potentials made this structure. NEP89 quenched the two films, and PET-MAD relaxed them, and then, with every mass set to 25 u, melted the middle of the stack at 5000 K, held it at 3200 K for 4.5 ps, cooled it to 1400 K in 9 ps and then to 100 K, and relaxed it. r²SCAN at 500 eV (PAW, Γ point, dipole correction) then relaxed it for up to 12 steps, towards 0.12 eV/Å. Atoms tagged 0 stayed where the potentials put them, and those tagged 2 moved as one body. The undoped stacks' and crystalline oxides' values were calculated beforehand in the DFT code, with the same PAW files. A threshold shift is the vacuum step of a blank, which is the same stack with a layer of HfO₂, less this stack's. The blank's layer has as many cations as this one. What HSE06 adds to the blank is taken from a blank with eight. No cell was tested for whether bonds still join the silica to the hafnia.", "check_against_measurements": "At this dose the method failed its check. With La, Al and Y, mean shifts from the blank were 0.165 V off, where predicting no shift gives 0.166, though the three came out in the measured order. From the stack with no layer, which wasn't the check's zero, they were 0.05 V off. The measured values were interpolated or scaled from other doses, and the other elements and quantities are unchecked at this one. No measured shift was compared for Pa. Measured with Ti alone, in other stacks: about +0.25 V for 1 nm of its oxide (Maeng et al., Applied Physics Letters 96, 082905, 2010).", "limits": "There is no silicon channel, gate metal or fixed charge, and the layer was put at the interface by hand. The potentials have no explicit long-range electrostatics. PET-MAD's energies favour large dipoles more than r²SCAN's do, so it probably exaggerates differences between layers. The slab's free faces can set its gap. The melt's height is fixed by an assumed volume for each oxide, which the added thickness mostly repeats.", "note": "This is one small glass. Its step scatters from glass to glass by 0.6 to 1.2 V, depending on the layer, so only the mean of many is a prediction. A state's shares are as the DFT code divides it among the atoms, and another division would give other shares.", "zero_of_the_shifts": "The blank only adds HfO₂ to HfO₂, which should shift nothing, yet its vacuum step lies 0.21 ± 0.05 V from that of the stack with no layer, for an unknown cause. So the zero of these shifts is unsure by about that much, and those from the blank were mostly more negative than the measured ones. This layer's mean shift is negative from the blank and positive from the stack with no layer, so the calculation doesn't show which way it moves a threshold.", "threshold_shift_of_all_cells_V": {"mean": -0.113, "standard_error": 0.058, "cells": 128, "mean_from_the_stack_with_no_layer": 0.1}, "r2SCAN": {"vacuum_step_hafnia_less_silica_eV": -1.624, "slab_gap_eV": 3.251, "highest_filled_state_shares": {"O": 0.95, "Si": 0.02, "Hf": 0.01, "Pa": 0.0, "Ti": 0.01}, "lowest_empty_state_shares": {"O": 0.14, "Si": 0.0, "Hf": 0.02, "Pa": 0.73, "Ti": 0.12}, "threshold_shift_V": 0.009, "largest_force_left_eV_per_angstrom": 0.09, "dopants": {"Pa": {"effective_coordination_number": 5.98, "oxygen_bond_angstrom": 2.204, "share_of_its_oxygens_on_Si": 0.23, "share_of_its_oxygens_on_Hf": 0.92}, "Ti": {"effective_coordination_number": 3.67, "oxygen_bond_angstrom": 1.824, "share_of_its_oxygens_on_Si": 0.12, "share_of_its_oxygens_on_Hf": 0.88}}, "Si_O_Si_bridges": 42, "oxygens_on_one_Si": 12, "O_O_bonds": 0}, "structure_from_the_learned_potentials": {"cell_angstrom": [10.5, 10.5, 28.0], "elements": "O O Si O O O O Si O O O Si O O O Si O Si Si O O O O O O O Si O Si Si O O O Si O O Si O Si O Si O O O O Si O O Si O Si O O O O Si O O Si O O Si Si O O Si Si O Si Si O O O O Hf O O O O O O O O O Hf Hf O Hf Hf O O Hf O Hf O O O Hf O Hf Hf O O O O O O Hf Hf O O O Hf Hf O O Hf O Hf O O Hf O O O Hf O O O O Hf Hf O Hf O O O Hf O O O O Hf Hf O O O O O Pa O O O Pa Ti Ti O", "tags": "1000100110000110010010110010011010101111100110011111001110000100111100112212111222122212111221121121212122212211121212112222122111122211211121211111111111111", "positions_angstrom": [[6.318, 9.059, 9.943], [10.329, 9.98, 5.505], [3.38, 1.358, 6.208], [6.757, 5.049, 8.402], [0.914, 9.446, 9.925], [6.169, 8.656, 5.704], [4.841, 9.188, 7.887], [2.224, 8.958, 10.767], [4.305, 10.098, 16.608], [3.032, 5.545, 5.28], [8.821, 7.913, 5.581], [7.364, 7.682, 6.248], [7.902, 3.769, 6.433], [8.289, 7.486, 10.496], [3.072, 2.031, 10.401], [0.332, 0.782, 6.323], [10.494, 8.426, 7.613], [4.167, 2.073, 9.213], [10.331, 9.633, 8.702], [9.469, 2.91, 8.429], [9.231, 4.511, 10.584], [4.723, 3.605, 9.029], [7.92, 5.834, 12.451], [5.264, 0.902, 9.516], [10.488, 4.592, 6.725], [1.016, 7.548, 5.314], [10.211, 3.644, 9.675], [3.54, 8.05, 5.942], [9.413, 3.357, 6.868], [7.303, 8.296, 14.6], [6.764, 3.949, 10.802], [0.295, 0.471, 7.927], [0.52, 2.618, 10.62], [10.304, 8.426, 5.983], [6.067, 9.368, 14.73], [1.853, 0.997, 5.887], [3.861, 5.144, 11.716], [7.938, 8.351, 13.061], [2.018, 2.895, 11.281], [1.311, 0.187, 14.488], [2.636, 10.03, 13.873], [9.912, 2.078, 6.001], [6.963, 6.157, 5.944], [8.407, 3.496, 12.944], [0.801, 4.713, 9.165], [3.625, 4.202, 6.046], [1.872, 6.428, 7.445], [3.658, 6.182, 12.961], [7.704, 8.472, 9.347], [3.617, 9.464, 10.138], [5.812, 4.607, 9.668], [2.2, 7.399, 11.107], [3.558, 1.579, 7.815], [3.666, 2.724, 5.356], [2.47, 4.466, 11.186], [4.997, 9.794, 9.375], [1.742, 2.421, 12.783], [4.324, 0.111, 5.741], [2.386, 6.914, 5.961], [5.187, 4.408, 6.413], [7.48, 7.823, 7.848], [8.69, 7.298, 12.082], [4.714, 9.126, 6.286], [2.556, 3.998, 7.269], [9.588, 5.358, 15.146], [8.058, 4.39, 11.658], [5.165, 0.119, 15.244], [2.18, 9.537, 12.352], [6.7, 4.818, 6.79], [1.29, 4.928, 7.681], [4.864, 5.647, 10.516], [8.803, 9.678, 9.206], [6.327, 5.757, 22.656], [1.077, 8.511, 20.895], [2.818, 3.581, 17.284], [1.069, 5.784, 20.704], [10.27, 7.17, 12.313], [0.426, 7.87, 14.787], [9.698, 6.892, 18.07], [4.581, 8.513, 20.884], [4.58, 0.538, 20.699], [6.328, 0.507, 22.651], [3.866, 7.667, 18.102], [2.825, 5.759, 22.65], [9.83, 9.631, 21.193], [8.076, 1.794, 22.288], [9.536, 0.563, 16.907], [8.076, 7.043, 22.286], [0.87, 0.407, 18.543], [4.514, 2.34, 17.954], [2.794, 4.812, 18.994], [4.577, 1.796, 22.282], [4.576, 3.262, 20.893], [4.554, 0.446, 18.514], [8.49, 2.907, 15.374], [9.827, 8.196, 22.72], [1.695, 6.902, 17.011], [7.991, 5.91, 18.535], [6.325, 8.198, 22.708], [4.824, 6.023, 18.609], [4.577, 7.048, 22.277], [2.812, 10.036, 18.999], [6.325, 2.948, 22.717], [7.504, 2.195, 17.901], [1.073, 3.259, 20.893], [9.824, 5.754, 22.656], [8.083, 8.508, 20.895], [1.681, 7.253, 13.082], [9.822, 4.378, 21.186], [9.824, 2.946, 22.713], [5.892, 4.094, 14.894], [9.768, 4.546, 19.057], [10.131, 9.714, 15.461], [2.824, 4.379, 21.186], [9.767, 9.704, 19.142], [2.83, 8.198, 22.707], [2.812, 8.564, 16.749], [9.83, 0.506, 22.665], [8.25, 0.439, 18.599], [4.596, 4.799, 17.018], [2.825, 2.947, 22.713], [2.83, 9.63, 21.182], [8.083, 0.532, 20.708], [4.578, 5.783, 20.7], [9.845, 1.834, 18.972], [1.075, 1.794, 22.285], [2.832, 0.506, 22.65], [0.949, 4.579, 17.046], [5.879, 1.448, 15.766], [6.333, 4.543, 19.092], [6.079, 3.22, 16.85], [6.327, 4.379, 21.187], [8.074, 3.255, 20.893], [1.074, 7.045, 22.284], [1.836, 1.996, 17.898], [4.013, 0.355, 14.079], [8.074, 5.782, 20.704], [0.812, 5.892, 18.605], [4.485, 3.908, 12.626], [1.141, 9.598, 16.979], [1.073, 0.536, 20.704], [6.49, 7.109, 18.463], [6.334, 9.631, 21.182], [7.762, 4.918, 14.651], [0.547, 2.595, 15.556], [1.67, 5.627, 14.298], [8.419, 8.759, 15.665], [2.888, 8.543, 14.598], [7.662, 4.731, 16.863], [10.302, 2.15, 13.778], [3.215, 3.459, 15.274], [6.349, 10.168, 18.947], [9.338, 0.42, 13.973], [9.56, 3.008, 17.158], [4.187, 4.545, 14.307], [0.596, 6.192, 15.589], [6.903, 6.742, 14.845]]}, "structure_after_r2SCAN": {"cell_angstrom": [10.5, 10.5, 28.0], "elements": "O O Si O O O O Si O O O Si O O O Si O Si Si O O O O O O O Si O Si Si O O O Si O O Si O Si O Si O O O O Si O O Si O Si O O O O Si O O Si O O Si Si O O Si Si O Si Si O O O O Hf O O O O O O O O O Hf Hf O Hf Hf O O Hf O Hf O O O Hf O Hf Hf O O O O O O Hf Hf O O O Hf Hf O O Hf O Hf O O Hf O O O Hf O O O O Hf Hf O Hf O O O Hf O O O O Hf Hf O O O O O Pa O O O Pa Ti Ti O", "tags": "1000100110000110010010110010011010101111100110011111001110000100111100112212111222122212111221121121212122212211121212112222122111122211211121211111111111111", "positions_angstrom": [[6.32, 9.048, 9.948], [10.329, 9.98, 5.505], [3.38, 1.358, 6.208], [6.757, 5.049, 8.402], [0.925, 9.446, 9.902], [6.169, 8.656, 5.704], [4.841, 9.188, 7.887], [2.221, 8.884, 10.704], [4.081, 9.732, 16.518], [3.032, 5.545, 5.28], [8.821, 7.913, 5.581], [7.364, 7.682, 6.248], [7.902, 3.769, 6.433], [8.198, 7.374, 10.452], [3.117, 1.963, 10.399], [0.332, 0.782, 6.323], [10.494, 8.426, 7.613], [4.196, 2.061, 9.202], [10.331, 9.633, 8.702], [9.469, 2.91, 8.429], [9.258, 4.459, 10.57], [4.723, 3.605, 9.029], [7.809, 5.636, 12.36], [5.295, 0.889, 9.488], [10.488, 4.592, 6.725], [1.016, 7.548, 5.314], [10.252, 3.622, 9.655], [3.54, 8.05, 5.942], [9.413, 3.357, 6.868], [7.098, 7.963, 14.534], [6.771, 3.779, 10.684], [0.295, 0.471, 7.927], [0.569, 2.579, 10.56], [10.304, 8.426, 5.983], [5.877, 9.06, 14.641], [1.853, 0.997, 5.887], [3.929, 5.112, 11.784], [7.847, 8.09, 13.058], [2.05, 2.805, 11.268], [1.127, 0.054, 14.37], [2.477, 9.856, 13.848], [9.912, 2.078, 6.001], [6.963, 6.157, 5.944], [8.364, 3.284, 12.809], [0.834, 4.709, 9.174], [3.625, 4.202, 6.046], [1.872, 6.428, 7.445], [3.542, 6.157, 12.963], [7.693, 8.443, 9.349], [3.627, 9.441, 10.151], [5.818, 4.587, 9.659], [2.162, 7.312, 10.966], [3.558, 1.579, 7.815], [3.666, 2.724, 5.356], [2.566, 4.353, 11.257], [5.004, 9.784, 9.378], [1.691, 2.243, 12.725], [4.324, 0.111, 5.741], [2.386, 6.914, 5.961], [5.187, 4.408, 6.413], [7.48, 7.823, 7.848], [8.598, 7.093, 12.016], [4.714, 9.126, 6.286], [2.556, 3.998, 7.269], [9.289, 5.321, 14.947], [8.037, 4.22, 11.556], [4.997, -0.206, 15.214], [2.11, 9.366, 12.314], [6.7, 4.818, 6.79], [1.29, 4.928, 7.681], [4.923, 5.621, 10.563], [8.814, 9.635, 9.244], [5.979, 5.437, 22.431], [0.729, 8.191, 20.671], [2.364, 3.294, 16.914], [0.721, 5.463, 20.48], [10.182, 6.956, 12.16], [0.214, 7.74, 14.553], [9.332, 6.678, 18.083], [4.233, 8.193, 20.659], [4.232, 0.218, 20.474], [5.98, 0.187, 22.427], [3.365, 7.325, 18.13], [2.477, 5.438, 22.425], [9.482, 9.311, 20.968], [7.728, 1.474, 22.064], [9.304, 0.397, 16.724], [7.728, 6.723, 22.061], [0.514, 0.154, 18.358], [4.065, 2.14, 17.725], [2.455, 4.481, 18.724], [4.229, 1.476, 22.058], [4.228, 2.942, 20.669], [4.264, 0.246, 18.31], [8.568, 2.676, 15.167], [9.479, 7.876, 22.496], [1.267, 6.778, 16.864], [7.666, 5.652, 18.341], [5.977, 7.878, 22.483], [4.403, 5.707, 18.378], [4.229, 6.728, 22.053], [2.502, 9.797, 18.709], [5.977, 2.628, 22.492], [7.295, 1.971, 17.768], [0.725, 2.939, 20.668], [9.476, 5.434, 22.431], [7.735, 8.188, 20.671], [1.596, 7.109, 12.926], [9.474, 4.058, 20.961], [9.476, 2.626, 22.489], [5.814, 3.641, 14.951], [9.471, 4.26, 18.842], [9.853, 9.48, 15.262], [2.476, 4.059, 20.961], [9.433, 9.417, 18.918], [2.482, 7.878, 22.482], [2.493, 8.377, 16.739], [9.482, 0.186, 22.44], [7.925, 0.16, 18.369], [4.171, 4.694, 16.625], [2.476, 2.627, 22.488], [2.482, 9.31, 20.957], [7.735, 0.212, 20.483], [4.23, 5.463, 20.476], [9.486, 1.529, 18.868], [0.727, 1.474, 22.06], [2.484, 0.186, 22.425], [0.596, 4.447, 16.82], [5.71, 1.043, 15.917], [5.919, 4.163, 18.794], [5.815, 2.977, 16.891], [5.979, 4.059, 20.963], [7.726, 2.935, 20.668], [0.726, 6.725, 22.06], [1.328, 1.856, 17.765], [3.869, 0.155, 14.07], [7.726, 5.462, 20.479], [0.498, 5.687, 18.416], [4.7, 4.004, 12.707], [0.817, 9.406, 16.778], [0.724, 0.216, 20.479], [6.093, 6.757, 18.232], [5.986, 9.311, 20.958], [7.584, 4.586, 14.483], [0.567, 2.463, 15.444], [1.455, 5.47, 14.137], [8.186, 8.463, 15.634], [2.664, 8.383, 14.595], [7.534, 4.397, 16.725], [10.262, 1.94, 13.699], [3.089, 3.169, 14.98], [6.022, 9.916, 18.749], [9.191, 0.242, 13.821], [9.39, 2.759, 17.067], [4.176, 4.398, 14.456], [0.339, 6.054, 15.361], [6.636, 6.413, 14.72]]}, "run_times": ["melt and quench of 2 cells with the learned potential PET-MAD, 64 runs (157 atoms): 2,881 to 5,072 s each on 4 vCPUs (AMD EPYC, Intel Xeon).", "r²SCAN relaxation, 128 runs (157 atoms): 194 to 1,286 s each on 16 vCPUs (AMD EPYC, Intel Xeon).", "HSE06 single point, 4 runs (157 atoms): 409 to 692 s each on 16 vCPUs (AMD EPYC)."]}